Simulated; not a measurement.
{"formula": "HgTe", "space_group": "F-43m", "property": "surface energy and work function", "of": {"face": "(1 0 0)", "termination": "half a plane of Hg, with Te at 1.63 Å beneath it as cut"}, "method": {"name": "r²SCAN+rVV10 on a slab", "program": "dft", "known_error": "In our r²SCAN tests, work functions were 0.2 eV too low on average and up to 0.7 (37 faces of 16 crystals), and five elements' mean surface energies within 21% of measurement; compounds' are untested."}, "notes": ["The surface stress is rough: in our test on one face of a metal, it went from 0.8 to 1.9 N/m with the mesh and the thickness.", "The cut leaves half of one plane on each side, and a face that ends in a whole plane can have very different values.", "The cut breaks 9.4 Hg–Te (2.83 Å) bonds per nm², for the two new faces together.", "The slab is bare and stoichiometric. A learned potential (PET-OMat) chose its cut and starting positions, from which r²SCAN+rVV10 relaxed it. A reconstruction may have been missed, and no other thickness was tried.", "The values leave out spin–orbit coupling."], "caution": "Some of these results are doubtful; see the notes after them.", "structure": {"cell": {"a": 6.526}, "sites": [["Hg", "4a", 0, 0, 0], ["Te", "4c", 0.25, 0.25, 0.25]], "relaxed_in": "r²SCAN+rVV10", "starting_structure": "a measured one from the Crystallography Open Database", "slab": {"atoms": 20, "thickness_A": 16.3, "surface_cell": {"a": 6.53, "b": 6.53, "gamma": 90.0}}}, "values": {"surface_energy_J_per_m2": 0.24, "work_function_eV": null, "tensile_surface_stress_averaged_over_directions_N_per_m": 0.4, "outer_atoms_move_out_from_slab_middle_A": {"Hg": -1.42}}, "ground_state": {"method": "r²SCAN+rVV10", "program": "dft", "energy_above_hull_meV_per_atom": 0, "magnetic_order": "none"}, "notes_on_the_results": {"notes": ["The crystal has next to no gap, but the slab has one of 0.68 eV, and its Fermi level is taken at the middle of that. So its levels are unreliable, and aren't given as values.", "Relaxing moves Hg atoms by up to 1.4 Å, so the values are of a face that has rearranged, and may no longer end as it was cut.", "The atoms of so soft a crystal can stay where the learned potential left them, with forces under the limit, so the outer atoms' moves are unsure.", "The remaining notes are on the crystal's structure and ground state.", "The ground state's bands, in r²SCAN+rVV10, touch or overlap only slightly, and that functional can close a real gap."]}, "run_times": {"this_property": ["The learned potential PET-OMat, screening and relaxations of candidate slabs, 3 runs (at most 112 atoms): from 25 s (1 face) to 94 s (7 faces) on 16 vCPUs, summing to 2.5 min.", "r²SCAN+rVV10 relaxation in a fixed cell, 3 runs (cell with vacuum): from 21 s (8 atoms, 64 k-points, 4 steps) to 4.7 min (20 atoms, 36 k-points, 7 steps) on 16 vCPUs (AMD EPYC), summing to 6.4 min.", "r²SCAN+rVV10 single point, 2 runs (cell with vacuum): 53 s (20 atoms, 81 k-points) and 67 s (14 atoms, 108 k-points) on 16 vCPUs.", "r²SCAN+rVV10 single point, 4 runs: from 30 s (2 atoms, 2,592 k-points) to 56 s (2 atoms, 3,132 k-points) on 4 vCPUs (AMD EPYC), summing to 3.1 min.", "r²SCAN+rVV10 single point with band energies, 2 runs (cell with vacuum): 85 s (20 atoms, 81 k-points, bands at 16 k-points) and 98 s (14 atoms, 108 k-points, bands at 22 k-points) on 16 vCPUs.", "Together these used 3.9 vCPU-hours.", "These runs were for 3 cuts of its faces together."]}}